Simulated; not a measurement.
{"formula": "Nd2BC", "space_group": "C2/m", "property": "vacancy", "of": {"defect": "Nd vacancy", "site": ["Nd", "4i", 0.0598, 0, 0.3595], "charge": 0}, "method": {"name": "r²SCAN+rVV10 supercell, relaxed in a fixed cell", "program": "our DFT code", "known_error": "In 25 pure metals the vacancy's energy was 0.3 eV from the measured one on average and up to 1.1 eV off; no alloy or metallic compound was checked, and of magnetic compounds only two oxides, whose O vacancies were 0.3 and 0.9 eV too high."}, "notes": ["It is in a supercell of 48 atoms that repeats every 9.5 Å.", "Its cell was run without spin, so no moment was looked for.", "The 4f electrons of Nd are held in the core, so their moments are left out, and their number can't change beside a vacancy.", "In the compound the chemical potential of Nd is at most its element's, and wherever it is lower, the vacancy costs less by as much.", "An element's sites are numbered in the order in which the structure lists them.", "The remaining notes are on the crystal's structure and ground state.", "Nd is calculated as trivalent, with its 4f electrons held in the core, so their moment and levels are left out. Its PAW file is pslibrary's, regenerated with an added f projector that was set by agreement with VASP."], "values": {"formation_energy_with_its_atom_put_in_its_element_eV": 3.21, "the_same_with_no_atom_moved_eV": 3.71, "element_as": "double hcp Nd (space group P6_3/mmc)", "change_of_net_moment_without_4f_moments_muB": null}, "structure": {"cell": {"a": 13.218, "b": 3.661, "c": 9.526, "beta": 131.16}, "sites": [["Nd", "4i", 0.0598, 0, 0.3595], ["Nd", "4i", 0.2931, 0, 0.8809], ["B", "4i", 0.4249, 0, 0.3922], ["C", "4i", 0.3735, 0, 0.1978]], "relaxed_in": "r²SCAN+rVV10", "starting_structure": "a calculated one from the Materials Project"}, "ground_state": {"method": "r²SCAN+rVV10", "program": "our DFT code", "energy_above_hull_meV_per_atom": 0, "magnetic_order_without_4f_moments": "none"}, "notes_on_the_results": {"notes": ["Of the sites that DFT relaxed, the cheapest is Nd1.", "Relaxing moves the nearest atoms: 2 C by 0.09 Å outwards; 4 B by between 0.23 Å inwards and 0.06 Å outwards.", "A learned potential (PET-OMat) gave DFT its first guesses, and found no other low minimum by pushing the atoms around this vacancy. Also relaxed: Nd2, 0.84 eV higher (its largest move is Nd's 0.25 Å). That comparison is only on the relaxation's coarser k-points."]}, "run_times": {"this_property": ["The learned potential PET-OMat, relaxations of a supercell with a vacancy (47 atoms, 2 defect positions): 68 s on 16 vCPUs (AMD EPYC).", "Our DFT code, r²SCAN+rVV10 relaxation in a fixed cell, 3 runs (16 k-points): from 27 s (48 atoms, 4 steps) to 34 s (47 atoms, 6 steps) on 16 vCPUs (AMD EPYC), summing to 89 s.", "Our DFT code, r²SCAN+rVV10 single point, 4 runs: from 15 s (47 atoms, 16 k-points) to 99 s (47 atoms, 144 k-points) on 16 vCPUs (AMD EPYC), summing to 2.9 min.", "Our DFT code, r²SCAN+rVV10 single point (8 atoms, 96 k-points): 21 s on 4 vCPUs (AMD EPYC).", "Together these used 90 vCPU-minutes.", "Its runs, timed or not, include those on the perfect crystal, but not any shared ones behind its element's energy."]}}